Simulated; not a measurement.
{"formula": "Bi4GeS7", "space_group": "Cm", "property": "surface energy and band edges", "of": {"face": "(2 0 1)", "terminations": ["GeS0.5 (out of GeS), with S at 0.81 Å beneath it as cut", "0.5 S (out of GeS), with S at 1.17 Å beneath it as cut"]}, "method": {"name": "r²SCAN+rVV10 on a slab", "program": "dft"}, "notes": ["The cut shares one plane's atoms unevenly between the two sides, and a face that ends in a whole plane can have very different values.", "The slab's two sides differ, so its energy and stress are their means, and any pair of numbers is in the order of the terminations.", "The slab is bare and stoichiometric. A learned potential (PET-OMat) chose its cut.", "The values leave out spin–orbit coupling.", "The remaining notes are on the crystal's structure and ground state.", "The ground state's two gaps alone don't show whether spin–orbit coupling has inverted the bands.", "Without spin–orbit coupling, the gap in r²SCAN+rVV10 of a compound of Pb, Bi or Po can be far wider than the real one, as it is in PbTe and Bi₂Te₃.", "With spin–orbit coupling a gap in r²SCAN+rVV10 is usually too narrow, unless the bands are inverted, so it needn't be nearer the real one than the gap without."], "caution": "Some of these results are doubtful; see the notes after them.", "structure": {"cell": {"a": 12.954, "b": 3.948, "c": 11.982, "beta": 105.05}, "sites": [["Bi", "2a", 0, 0, 0], ["Bi", "2a", 0.1419, 0, 0.426], ["Bi", "2a", 0.3061, 0, 0.1527], ["Bi", "2a", 0.6611, 0, 0.7484], ["Ge", "2a", 0.8962, 0, 0.5712], ["S", "2a", 0.0243, 0, 0.7722], ["S", "2a", 0.2789, 0, 0.6389], ["S", "2a", 0.3456, 0, 0.9436], ["S", "2a", 0.5272, 0, 0.5316], ["S", "2a", 0.662, 0, 0.0276], ["S", "2a", 0.7525, 0, 0.3532], ["S", "2a", 0.9615, 0, 0.2131]], "relaxed_in": "r²SCAN+rVV10", "starting_structure": "a calculated one from the Alexandria database", "slab": {"atoms": 120, "thickness_A": 24.9, "surface_cell": {"a": 7.9, "b": 15.16, "gamma": 97.5}}}, "values": {"mean_surface_energy_J_per_m2": null, "ionisation_energy_eV": null, "electron_affinity_eV": null}, "ground_state": {"method": "r²SCAN+rVV10", "program": "dft", "energy_above_hull_meV_per_atom": 49, "magnetic_order": "none"}, "notes_on_the_results": {"notes": ["As cut, the slab has an electric field inside, from a polar cut or from charge that passes between its sides, and it wasn't relaxed. Another termination of this face needn't have one. Such a field tilts a slab's levels, and makes its energy depend on its thickness. So its figures are unreliable, and none is given as a value.", "The cut breaks 5.1 Bi–S (2.84 to 2.98 Å) and 5.1 Ge–S (2.55 to 2.72 Å) bonds per nm², besides 0.8 Bi–S (3.34 Å) contacts, for the two new faces together.", "The remaining notes are on the crystal's structure and ground state.", "The crystal's relaxation moved far from the starting structure.", "The crystal's strongest bonds, judged by their lengths, formed layers before its relaxation, and now form a three-dimensional network."], "on_the_method": {"known_error": "None applies, since it gives no value."}}, "run_times": {"this_property": ["The learned potential PET-OMat, first guess at the structure, which DFT may not use (12 atoms): 14 s on 4 vCPUs (AMD EPYC).", "The learned potential PET-OMat, screening and relaxations of candidate slabs, 6 runs (at most 128 atoms): from 57 s (1 face) to 3.8 min (14 faces) on 16 vCPUs, summing to 10 min.", "r²SCAN+rVV10 single point, 36 runs: from 9 s (24 atoms, 21 k-points) to 6.9 min (120 atoms, 28 k-points, cell with vacuum) on 16 vCPUs (AMD EPYC), summing to 49 min.", "r²SCAN+rVV10 single point, 5 runs (12 atoms): from 15 s (48 k-points) to 18 s (60 k-points) on 4 vCPUs (AMD EPYC), summing to 83 s.", "r²SCAN+rVV10 relaxation in a fixed cell, 6 runs (cell with vacuum): from 64 s (36 atoms, 5 k-points, 14 steps) to 12 min (120 atoms, 6 k-points, 16 steps) on 16 vCPUs (AMD EPYC), summing to 21 min.", "r²SCAN+rVV10 single point with band energies, 3 runs (cell with vacuum): from 1.7 min (60 atoms, 16 k-points, bands at 16 k-points) to 5.0 min (120 atoms, 8 k-points, bands at 11 k-points) on 16 vCPUs (AMD EPYC), summing to 11 min.", "r²SCAN+rVV10 single point with band energies, 2 runs (12 atoms, bands at 1 k-point): 11 s (36 k-points) and 17 s (81 k-points) on 4 vCPUs (AMD EPYC).", "HSE06 single point with band energies (12 atoms, 81 k-points, bands at 6 k-points): 59 s on 16 vCPUs (AMD EPYC).", "HSE06 single point (72 atoms, 4 k-points, cell with vacuum): 7.5 min on 16 vCPUs (AMD EPYC).", "Together these used 26 vCPU-hours.", "These runs were for 10 cuts of its faces together."]}}